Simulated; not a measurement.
{"formula": "CaCuSb", "space_group": "P6_3/mmc", "property": "Seebeck coefficient against doping and temperature", "of": {"carriers": "holes"}, "method": {"name": "Boltzmann equation at a constant relaxation time, on r²SCAN's bands with spin–orbit coupling", "program": "The DFT code and BoltzTraP2 26.3.1", "known_error": "In our tests on six undoped semimetals at 300 K, it had the wrong sign in four, and missed the measured coefficients by 9 to 177 μV/K. In later tests with the DFT code on ScAs and WSi₂, whose bands overlap by over 1 eV, it had the right signs, and missed their small coefficients by up to 7 μV/K. Our only test on a doped crystal whose bands overlap by over 0.1 eV in r²SCAN was Cu₃SbSe₄, which is really a semiconductor, and there it missed measured coefficients by up to 340 μV/K. Our checks add no k-points between the lines that a note describes, so a value can occasionally be off by several times what they show, above all where many bands cross near an edge, as in a supercell."}, "notes": ["Each mass is that of one parabolic band with as many holes and the same conductivity or Seebeck coefficient. Those are of the holes alone, and count the undoped crystal's own among them.", "The values without an axis are for grains of all orientations side by side.", "While one sign of carrier conducts, the coefficient depends on how the relaxation time changes with energy, and not on its length. The second set of values has scattering in proportion to the density of states, which in doped crystals missed measurements by more, nearly always falling short, and sometimes had the wrong sign. Among undoped semimetals it had the measured sign in CoSi, NbP, NbAs, TaAs and ScAs, but on r²SCAN's bands not in Fe₂VAl.", "Doping only moves the Fermi level in the static crystal's bands, which is crude at 10²¹ per cm³. Phonon drag and polarons are left out, and whether the crystal can be so doped or so heated isn't calculated."], "caution": "Some of these results are doubtful; see the notes after them.", "values": {"net_doping_per_cm3": [1e+18, 1e+19, 1e+20, 1e+21], "seebeck_coefficient_microvolt_per_K": {"300 K": [-40, -22, 40, null], "600 K": [-23, -13, 60, null], "900 K": [-10, -3, 49, null]}, "seebeck_coefficient_with_scattering_by_density_of_states_microvolt_per_K": {"300 K": [49, 41, 7, null], "600 K": [35, 33, 18, null], "900 K": [39, 38, 29, null]}, "seebeck_coefficient_by_axis_microvolt_per_K": {"a": {"300 K": [-30, -14, 41, null], "600 K": [-9, 1, 63, null], "900 K": [9, 14, 58, null]}, "c": {"300 K": [-113, null, 40, null], "600 K": [-121, -106, 36, null], "900 K": [-131, -123, -30, null]}}, "conductivity_over_relaxation_time_1e18_per_ohm_m_s": {"300 K": [5.8, 5.8, 13, null], "600 K": [9.9, 10, 14, null], "900 K": [16, 16, 18, null]}, "conductivity_over_relaxation_time_by_axis_1e18_per_ohm_m_s": {"a": {"300 K": [7.7, 7.7, 17, null], "600 K": [13, 13, 19, null], "900 K": [20, 21, 24, null]}, "c": {"300 K": [2.1, 1.9, 3.8, null], "600 K": [3.8, 3.7, 4.1, null], "900 K": [6.3, 6.2, 5.9, null]}}, "undoped_seebeck_coefficient_microvolt_per_K": {"300 K": -42, "600 K": -25, "900 K": -10}, "undoped_seebeck_coefficient_with_scattering_by_density_of_states_microvolt_per_K": {"300 K": 50, "600 K": 36, "900 K": 39}, "undoped_seebeck_coefficient_by_axis_microvolt_per_K": {"a": {"300 K": -32, "600 K": -10, "900 K": 8}, "c": {"300 K": -116, "600 K": -123, "900 K": -132}}, "undoped_conductivity_over_relaxation_time_1e18_per_ohm_m_s": {"300 K": 5.8, "600 K": 9.9, "900 K": 16}, "undoped_conductivity_over_relaxation_time_by_axis_1e18_per_ohm_m_s": {"a": {"300 K": 7.7, "600 K": 13, "900 K": 20}, "c": {"300 K": 2.1, "600 K": 3.8, "900 K": 6.3}}, "undoped_carriers_of_each_sign_per_cm3": {"300 K": 2.7e+19, "600 K": 5.4e+19, "900 K": 9.6e+19}, "fermi_level_below_the_valence_band_top_eV": {"300 K": [0.19, 0.2, 0.36, null], "600 K": [0.26, 0.26, 0.36, null], "900 K": [0.31, 0.32, 0.38, null]}, "conductivity_mass_in_electron_masses": {"300 K": [0.17, 0.17, 0.22, null], "600 K": [0.2, 0.2, 0.23, null], "900 K": [0.23, 0.23, 0.24, null]}, "seebeck_mass_in_electron_masses": {"300 K": [0.16, 0.17, 0.29, null], "600 K": [0.23, 0.24, 0.3, null], "900 K": [0.3, 0.3, 0.33, null]}, "highest_power_factor_over_relaxation_time_1e10_W_per_m_K2_s": {"300 K": 2.2, "600 K": 8.4, "900 K": 16}, "doping_at_that_power_factor_per_cm3": {"300 K": 2e+20, "600 K": 3e+20, "900 K": 4e+20}, "seebeck_coefficient_at_that_power_factor_microvolt_per_K": {"300 K": 32, "600 K": 53, "900 K": 64}, "overlap_of_these_bands_eV": 0.15}, "structure": {"cell": {"a": 4.432, "c": 8.241}, "sites": [["Ca", "2a", 0, 0, 0], ["Cu", "2c", "1/3", "2/3", 0.25], ["Sb", "2d", "1/3", "2/3", 0.75]], "relaxed_in": "r²SCAN", "starting_structure": "a measured one from the Crystallography Open Database"}, "ground_state": {"method": "r²SCAN", "program": "dft", "energy_above_hull_meV_per_atom": 0, "magnetic_order": "none"}, "notes_on_the_results": {"notes": ["The undoped crystal's own electrons and holes change the coefficient by 10 μV/K or more up to 10¹⁹ per cm³ at 300 K, up to 10²⁰ at 600 K and up to 10²⁰ at 900 K, and the second set's often at heavier doping and lower temperature too. Those values, of which some even have their sign reversed, hang on the overlap, and on giving electrons and holes the same relaxation time. r²SCAN can close a real gap. HSE06 gives these bands a gap of 0.11 eV.", "The bands have an overlap of 0.15 eV, against a gap or overlap of under 0.05 eV without spin–orbit coupling. A narrow gap or an overlap can change much with the method, and these results with it.", "Within 0.3 eV of their top, the valence bands have maxima at Γ (one valley) and at Γ (one valley, 0.27 eV lower).", "The sums count the calculated bands' states within 1.2 eV of the band edges, with BoltzTraP2's limit on the Fermi function's argument (fd._FD_XMAX) set to 60. For the second set, our script finds the mean squared velocity at each energy in bins of 0.005 meV, on up to eight randomly shifted k-meshes.", "BoltzTraP2 interpolated the bands from 2,527 k-points that symmetry leaves distinct, and misses further points near the edges by about 1 meV. The crystal's lattice planes lie up to 8.2 Å apart, so each k-point near a band edge was put on a line of 20 across the zone, at right angles to those planes. As a check, the sums were repeated with lines of half as many, and with a Fourier series that is smoother from one line to the next, and on a coarser mesh of the interpolated bands, each time with other random shifts. That changes the given tables of Seebeck coefficients and conductivities by 5% or less, with a coefficient's size taken as at least 86 μV/K and at most 500. Any that it changes by over 5%, or doesn't give, is null, as is an axis's coefficient wherever its conductivity is. So is any mass or power factor that rests on one, or itself changes by over 10%, or whose best doping isn't settled.", "If the real crystal has a gap, even HSE06 may leave it too narrow or closed, since the structure was relaxed without one, which can move the bonds that set it.", "The undoped values hang on the overlap, and the coefficient above all on the assumption that electrons and holes have the same relaxation time. At 300, 600 and 900 K the two sets disagree even in its sign, so the bands alone don't settle it.", "A Seebeck coefficient is also null where the Fermi level would lie over 0.5 eV beyond the overlap, which wasn't calculated.", "The highest power factor is sought among the dopings of 10¹⁷ to 10²¹ per cm³ that give the coefficient the carriers' own sign, and leave the Fermi level within 0.5 eV of the overlap. At 300, 600 and 900 K its coefficient is under 100 μV/K in size, so the carriers' own conduction of heat would leave a poor thermoelectric.", "The remaining notes are on the crystal's structure and ground state.", "The ground state's bands, in r²SCAN, touch or overlap only slightly, and that functional can close a real gap."]}, "run_times": {"this_property": ["r²SCAN+SOC single point with band energies, 4 runs (6 atoms, 500 k-points): from 15 s (bands at 36 k-points) to 31 s (bands at 249 k-points) on 16 vCPUs (AMD EPYC), summing to 97 s.", "r²SCAN+SOC single point with band energies, 8 runs (6 atoms, 500 k-points, bands at 247 k-points): 86 s to 3.8 min each on 4 vCPUs (Intel Xeon), summing to 25 min.", "BoltzTraP2, band interpolation and Boltzmann transport, 4 runs (6 atoms, 6 bands): from 93 s to 3.2 min (both of those: 2,527 irreducible k-points) on 4 vCPUs (AMD EPYC), summing to 11 min.", "BoltzTraP2, band interpolation and search for valleys (6 atoms, 6 bands, 557 irreducible k-points): 31 s on 4 vCPUs (Intel Xeon).", "Together these used 2.8 vCPU-hours."]}}